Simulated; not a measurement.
{"formula": "C16H14N4NiO6S4", "space_group": "P-1", "property": "Bader charges", "method": {"name": "r²SCAN+rVV10, with Bader's analysis of the density", "program": "our DFT code", "known_error": "In our tests on over 100 crystals, our DFT code's and VASP's mean charges of an element differed by 0.01 e in the median, and by about 0.3 e at most, in perchlorates, where our DFT code's match a calculation with all the electrons."}, "notes": ["Sites are numbered by element in the order of the structure's list, and are given only where an element's atoms differ by 0.05 e or more.", "A Bader charge is not an oxidation state: in a salt it's usually smaller, and in an alloy it also counts how the atoms share the space.", "Our own script averages the atoms' charges, and gives any maximum of the density on a bond between two like atoms of a non-metal or metalloid to those atoms."], "caution": "The crystal's structure or ground state is in some doubt; see the notes after the results.", "values": {"mean_charges_e": {"Ni": 0.57, "C": 0.41, "O": -1.05, "N": -0.98, "H": 0.26, "S": -0.14}, "charges_of_unlike_sites_e": {"C1": 0.82, "C2": 0.78, "C3": 0.47, "C4": 0.02, "C5": 0.48, "C6": 0.01, "C7": 0.02, "C8": 0.66, "O1": -1.19, "O2": -1.2, "O3": -0.77, "N1": -1.37, "N2": -0.6, "H1": 0.14, "H2": 0.55, "H3": 0.12, "H4": 0.17, "H5": 0.12, "H6": 0.11, "H7": 0.64}, "mean_basin_volumes_Å3": {"Ni": 12.3, "C": 9.5, "O": 16.9, "N": 13.3, "H": 4.4, "S": 27.0}}, "structure": {"cell": {"a": 7.019, "b": 8.587, "c": 9.444, "alpha": 64.18, "beta": 72.75, "gamma": 82.91}, "sites": [["Ni", "1a", 0, 0, 0], ["C", "2i", 0.0305, 0.5994, 0.1921], ["C", "2i", 0.1753, 0.6403, 0.023], ["C", "2i", 0.2369, 0.0533, 0.4357], ["C", "2i", 0.2748, 0.8814, 0.4696], ["C", "2i", 0.294, 0.1238, 0.1564], ["C", "2i", 0.3231, 0.8282, 0.3423], ["C", "2i", 0.3332, 0.954, 0.1839], ["C", "2i", 0.3625, 0.6479, 0.3739], ["O", "2i", 0.0178, 0.4496, 0.2969], ["O", "2i", 0.2709, 0.5197, -0.0017], ["O", "2i", 0.4827, 0.442, 0.2907], ["N", "2i", 0.2457, 0.1691, 0.2818], ["N", "2i", 0.4476, 0.6138, 0.2501], ["H", "2i", 0.197, 0.1039, 0.5275], ["H", "2i", 0.2009, 0.2949, 0.2612], ["H", "2i", 0.2651, 0.7889, 0.5939], ["H", "2i", 0.2989, 0.2267, 0.037], ["H", "2i", 0.3235, 0.5484, 0.4987], ["H", "2i", 0.3671, 0.9171, 0.0835], ["H", "2i", 0.4339, 0.5575, 0.8151], ["S", "2i", 0.1064, 0.2312, 0.7785], ["S", "2i", 0.1934, 0.8512, 0.8799]], "relaxed_in": "r²SCAN+rVV10", "starting_structure": "a measured one from the Crystallography Open Database"}, "ground_state": {"method": "r²SCAN+rVV10", "program": "our DFT code", "energy_above_hull_meV_per_atom": 299, "magnetic_order": "none"}, "notes_on_the_results": {"notes": ["The remaining notes are on the crystal's structure and ground state.", "In our tests on crystals of molecules, so narrow a gap in r²SCAN+rVV10 was typically 40 to 50% narrower than HSE06's."]}, "run_times": {"this_property": ["Our DFT code, r²SCAN+rVV10 single point with Bader charges (45 atoms, 96 k-points): 39 s on 16 vCPUs (AMD EPYC)."]}}